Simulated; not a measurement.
{"formula": "ZnAl2S4", "space_group": "Fd-3m", "property": "band gap under pressure", "method": {"name": "r²SCAN, from cells of slightly less and more volume with the shape and atoms relaxed, at 0 K", "program": "dft", "known_error": "In our tests of r²SCAN on nine mostly stiff crystals without moments, the gap's dE/d ln V was on average 1.0 eV from the measured one and its dE/dP 7 meV per GPa, though a soft crystal's error per GPa can be many times that."}, "notes": ["The remaining notes are on the crystal's structure and ground state.", "The gap in r²SCAN is typically 20 to 30% too narrow, by our tests."], "caution": "Some of these results are doubtful; see the notes after them.", "values": {"gap_slope_with_pressure_meV_per_GPa": 0.1, "gap_slope_with_log_volume_eV": -0.01, "least_direct_gap_slope_with_log_volume_eV": 0.08, "hydrostatic_bulk_modulus_GPa": 94.8}, "structure": {"origin_choice": 2, "cell": {"a": 10.016}, "sites": [["Zn", "8a", 0.125, 0.125, 0.125], ["Al", "16d", 0.5, 0.5, 0.5], ["S", "32e", 0.2593, 0.2593, 0.2593]], "relaxed_in": "r²SCAN", "starting_structure": "a measured one from the Crystallography Open Database"}, "ground_state": {"method": "r²SCAN", "program": "dft", "energy_above_hull_meV_per_atom": 0, "band_gap_eV": 2.92, "magnetic_order": "none"}, "notes_on_the_results": {"notes": ["With 2% less and more volume (steps of 0.02 in ln V), and the shape and atoms relaxed, the pressure changes by +1.98 and −1.81 GPa, which is a bulk modulus of 94.8 GPa.", "The r²SCAN gap changes by 0 meV when squeezed and by −1 meV when stretched, so dE/d ln V is −0.01 eV and dE/dP is 0.1 meV per GPa.", "The least direct gap changes by −2 meV when squeezed and by +1 meV when stretched, so its dE/d ln V is 0.08 eV and its dE/dP is −0.8 meV per GPa.", "A slope of under 1 eV in the volume is within the method's error, so even its sign is unsure."]}, "run_times": {"this_property": ["r²SCAN relaxation in a fixed cell, 3 runs (14 atoms, 6×6×6 k-mesh): from 5 s (1 step) to 11 s (3 steps) on 16 vCPUs, summing to 22 s.", "r²SCAN single point with band energies, 3 runs (14 atoms, 4×4×4 k-mesh, bands at 10 k-points): 4 to 8 s each on 4 vCPUs (AMD EPYC), summing to 20 s.", "Together these used 7.2 vCPU-minutes."]}}